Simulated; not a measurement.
{"formula": "SrFeOSe", "space_group": "Pnma", "property": "magnetic ground state among collinear orders", "method": {"name": "r²SCAN", "program": "dft", "known_error": "On insulators without a U in our tests, it told rightly whether a magnet has a net moment or is an antiferromagnet in 124 of 135, missed measured ordered moments by 0.4 μB on average, and gave an order to 9 of 22 that really have none. Its competing phases and elements may have used any of our builds. Put on one zero, their energies agreed within 0.13 meV per atom in nine of ten, but about one magnetic run in fifty ended in another state."}, "notes": ["The moments are spins alone, and a site's is that within a sphere whose radius is about 0.4 of its atom's shortest bond.", "r²SCAN puts the magnetic metals Cr, Fe and Co too low in energy beside many of their compounds, so this crystal's energy above the hull may be too high."], "caution": "Some of these results are doubtful; see the notes after them.", "structure": {"cell": {"a": 6.147, "b": 4.152, "c": 13.07}, "sites": [["Sr", "4c", 0.2445, 0.25, 0.0878], ["Fe", "4c", 0.1358, 0.25, 0.7974], ["O", "4c", 0.3293, 0.25, 0.6849], ["Se", "4c", 0.2438, 0.25, 0.401]], "relaxed_in": "r²SCAN", "starting_structure": "a calculated one from the Open Quantum Materials Database"}, "values": {"magnetic_order": "antiferromagnetic", "kind_of_order_is_decided_in_this_method": true, "net_moment_μB_per_formula_unit": 0.0, "site_moments_μB": {"Fe": [3.04, -3.04], "Se": [0.07, -0.07]}, "list_of_orders": [{"order": "the ground state's order (spins opposed in all of the Fe–Fe pairs at 3.33 Å, none at 4.14 Å and all at 5.94 Å)", "energy_meV_per_magnetic_atom": -114}, {"order": "spins opposed in all of the Fe–Fe pairs at 3.33 Å, none at 4.14 Å and none at 5.94 Å", "energy_meV_per_magnetic_atom": -112}, {"order": "spins opposed in all of the Fe–Fe pairs at 3.33 Å, all at 4.14 Å and half at 5.94 Å", "energy_meV_per_magnetic_atom": -97}, {"order": "spins opposed in half of the Fe–Fe pairs at 3.33 Å, none at 4.14 Å and all at 5.94 Å", "energy_meV_per_magnetic_atom": -57}, {"order": "parallel spins", "energy_meV_per_magnetic_atom": 0}]}, "ground_state": {"method": "r²SCAN", "program": "dft", "energy_above_hull_meV_per_atom": 77}, "notes_on_the_results": {"notes": ["By their coarse meshes of k-points, the list's energies can be several meV off.", "Spins are opposed in all of the Fe–Fe pairs at 3.31 Å and in none at 4.15 Å. The spins form alternating (001) layers, 1.2 to 5.3 Å apart.", "This is the lowest state found from 11 collinear starts. The list's distances and energies, per Fe, are from rougher runs with fewer k-points, on the structure relaxed from parallel spins. With the two compared states relaxed and with the full k-points, this state lies 123 meV per Fe below parallel spins. The list leaves out further states, from −57 up.", "Without a U, the gap in r²SCAN of a compound with moments on an open d shell can be several times too narrow."]}}